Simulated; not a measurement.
{"formula": "K3Zn2F8", "space_group": "R-3m", "property": "band gap", "method": {"name": "HSE06, without phonons or spin–orbit coupling", "program": "dft", "known_error": "In our tests HSE06 and r²SCAN disagreed on which magnets are half-metals, as on Co₂MnSi and Co₂FeSi, and we have no test of one spin's gap against measurement."}, "notes": ["HSE06 exaggerates a metal's splitting of the spins, and can make a half-metal of one that really has no such gap, or no moments.", "The calculation keeps the crystal's symmetry, so it could miss a gap that needs orbitals or charges to order, or atoms to pair.", "The remaining notes are on the crystal's structure and ground state.", "Without a U, r²SCAN can turn an insulating oxide or halide with moments into a metal.", "r²SCAN can give a metal moments that are too large, or that the real one lacks, and can choose the wrong order."], "caution": "The crystal's structure or ground state is in some doubt; see the notes after the results.", "values": {"band_gap_eV": 0.0, "gap_of_one_spin_eV": 7.86, "sizes_of_the_largest_moments_within_atomic_spheres_μB": {"F": 0.12}}, "structure": {"cell": {"a": 5.794, "c": 21.643}, "sites": [["K", "3a", 0, 0, 0], ["K", "6c", 0, 0, 0.2004], ["Zn", "6c", 0, 0, 0.4035], ["F", "6c", 0, 0, 0.3179], ["F", "18h", 0.1616, 0.8384, 0.1022]], "relaxed_in": "r²SCAN", "starting_structure": "a calculated one from the Alexandria database"}, "ground_state": {"method": "r²SCAN", "program": "dft", "energy_above_hull_meV_per_atom": 125, "band_gap_eV": 0.0, "magnetic_order": "ferromagnetic", "kind_of_order_is_decided_in_this_method": false}, "notes_on_the_results": {"notes": ["It is a half-metal in HSE06: the majority spin has a gap of 7.86 eV, with the Fermi level about 0.7 eV above the gap's lower edge.", "In r²SCAN it is a half-metal too.", "The remaining notes are on the crystal's structure and ground state.", "The magnetic order is undecided, since a rougher run with opposed spins, which are slight within the atomic spheres, ended near or below parallel spins and wasn't followed up."]}, "run_times": {"this_property": ["HSE06 single point with band energies (13 atoms, 108 k-points, bands at 4 k-points, spin-polarised): 60 s on 16 vCPUs (Intel Xeon)."]}}